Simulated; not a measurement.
{"formula": "GeS", "space_group": "Pnma", "property": "Seebeck coefficient against doping and temperature", "of": {"carriers": "holes"}, "method": {"name": "Boltzmann equation at a constant relaxation time, on r²SCAN's bands with spin–orbit coupling and without rVV10", "program": "The DFT code and BoltzTraP2 26.3.1", "known_error": "In our only tests with gaps over 1 eV in r²SCAN, on three oxides and TiCoSb, whose gaps reach 2.2 eV, it fell short of all 14 measured coefficients, typically by a third. Our checks add no k-points between the lines that a note describes, so a value can occasionally be off by several times what they show, above all where many bands cross near an edge, as in a supercell."}, "notes": ["Each mass is that of one parabolic band with as many holes and the same conductivity or Seebeck coefficient.", "The values without an axis are for grains of all orientations side by side.", "While one sign of carrier conducts, the coefficient depends on how the relaxation time changes with energy, and not on its length. The second set of values has scattering in proportion to the density of states, which in doped crystals missed measurements by more, nearly always falling short, and sometimes had the wrong sign.", "Doping only moves the Fermi level in the static crystal's bands, which is crude at 10²¹ per cm³. Phonon drag and polarons are left out, and whether the crystal can be so doped or so heated isn't calculated.", "The remaining notes are on the crystal's structure and ground state.", "The gap in r²SCAN+rVV10 is typically 20 to 30% too narrow, by our tests."], "values": {"net_doping_per_cm3": [1e+18, 1e+19, 1e+20, 1e+21], "seebeck_coefficient_microvolt_per_K": {"300 K": [519, 323, 144, 65], "600 K": [633, 435, 249, 118], "900 K": [700, 512, 320, 157]}, "seebeck_coefficient_with_scattering_by_density_of_states_microvolt_per_K": {"300 K": [475, 280, 103, 14], "600 K": [556, 359, 168, 44], "900 K": [606, 417, 224, 81]}, "seebeck_coefficient_by_axis_microvolt_per_K": {"a": {"300 K": [514, 318, 139, 58], "600 K": [621, 424, 236, 106], "900 K": [683, 496, 304, 143]}, "b": {"300 K": [533, 336, 156, 86], "600 K": [664, 466, 280, 147], "900 K": [743, 552, 358, 186]}, "c": {"300 K": [518, 322, 144, 53], "600 K": [629, 432, 244, 105], "900 K": [688, 501, 308, 142]}}, "conductivity_over_relaxation_time_1e18_per_ohm_m_s": {"300 K": [0.027, 0.27, 2.7, 26], "600 K": [0.027, 0.27, 2.7, 25], "900 K": [0.026, 0.26, 2.6, 24]}, "conductivity_over_relaxation_time_by_axis_1e18_per_ohm_m_s": {"a": {"300 K": [0.045, 0.45, 4.4, 36], "600 K": [0.042, 0.42, 4.1, 34], "900 K": [0.038, 0.38, 3.7, 32]}, "b": {"300 K": [0.015, 0.16, 1.7, 22], "600 K": [0.018, 0.18, 1.9, 23], "900 K": [0.021, 0.21, 2.1, 24]}, "c": {"300 K": [0.021, 0.21, 2.1, 20], "600 K": [0.02, 0.2, 2.0, 18], "900 K": [0.019, 0.19, 1.9, 17]}}, "undoped_seebeck_coefficient_microvolt_per_K": {"600 K": -588, "900 K": -392}, "undoped_seebeck_coefficient_with_scattering_by_density_of_states_microvolt_per_K": {"600 K": null, "900 K": -369}, "undoped_seebeck_coefficient_by_axis_microvolt_per_K": {"a": {"600 K": -655, "900 K": -440}, "b": {"600 K": -379, "900 K": -184}, "c": {"600 K": -580, "900 K": -450}}, "undoped_conductivity_over_relaxation_time_1e18_per_ohm_m_s": {"600 K": 2.8e-05, "900 K": 0.004}, "undoped_conductivity_over_relaxation_time_by_axis_1e18_per_ohm_m_s": {"a": {"600 K": 4.9e-05, "900 K": 0.0064}, "b": {"600 K": 1.5e-05, "900 K": 0.0024}, "c": {"600 K": 2.1e-05, "900 K": 0.0032}}, "undoped_carriers_of_each_sign_per_cm3": {"600 K": 300000000000000.0, "900 K": 4.6e+16}, "fermi_level_below_the_valence_band_top_eV": {"300 K": [-0.09, -0.03, 0.05, 0.24], "600 K": [-0.24, -0.12, 0.01, 0.22], "900 K": [-0.42, -0.24, -0.05, 0.19]}, "conductivity_mass_in_electron_masses": {"300 K": [1.0, 1.0, 1.0, 1.1], "600 K": [1.1, 1.1, 1.1, 1.1], "900 K": [1.1, 1.1, 1.1, 1.2]}, "seebeck_mass_in_electron_masses": {"300 K": [1.2, 1.2, 1.2, 2.2], "600 K": [1.5, 1.5, 1.6, 2.2], "900 K": [1.8, 1.8, 1.8, 2.2]}, "highest_power_factor_over_relaxation_time_1e10_W_per_m_K2_s": {"300 K": 11, "600 K": 35, "900 K": 60}, "doping_at_that_power_factor_per_cm3": {"300 K": 1e+21, "600 K": 1e+21, "900 K": 1e+21}, "seebeck_coefficient_at_that_power_factor_microvolt_per_K": {"300 K": 65, "600 K": 118, "900 K": 157}, "with_a_coefficient_of_at_least_100_microvolt_per_K": {"highest_power_factor_over_relaxation_time_1e10_W_per_m_K2_s": {"300 K": 6.2}, "doping_at_that_power_factor_per_cm3": {"300 K": 2e+20}, "seebeck_coefficient_at_that_power_factor_microvolt_per_K": {"300 K": 101}}, "gap_of_these_bands_eV": 1.31}, "structure": {"cell": {"a": 10.573, "b": 3.605, "c": 4.424}, "sites": [["Ge", "4c", 0.1244, 0.25, 0.1302], ["S", "4c", 0.3476, 0.25, 0.9902]], "relaxed_in": "r²SCAN+rVV10", "starting_structure": "a measured one from the Crystallography Open Database"}, "ground_state": {"method": "r²SCAN+rVV10", "program": "dft", "energy_above_hull_meV_per_atom": 20, "magnetic_order": "none"}, "notes_on_the_results": {"notes": ["The bands have a gap of 1.31 eV, against a gap of 1.31 eV without spin–orbit coupling.", "Within 0.3 eV of their top, the valence bands have maxima at Γ (one valley) and at a point near k = (0, 0.03, 0.31) (2 valleys, 0.17 eV lower). Here k is in the reciprocal axes of the conventional cell. Valleys with a barrier of under 15 meV between them count as one. Where two bands cross, the interpolation can make the crossing look like a valley.", "The sums count the calculated bands' states within 1.2 eV of the band edges, with BoltzTraP2's limit on the Fermi function's argument (fd._FD_XMAX) set to 60. For the second set, our script finds the mean squared velocity at each energy in bins of 0.005 meV, on up to eight randomly shifted k-meshes.", "BoltzTraP2 interpolated the bands from 1,982 k-points that symmetry leaves distinct, and misses further points near the edges by about 2 meV. The crystal's lattice planes lie up to 10.6 Å apart, so each k-point near a band edge was put on a line of 12 across the zone, at right angles to those planes. As a check, the sums were repeated with lines of half as many, and with a Fourier series that is smoother from one line to the next, each time with other random shifts. That changes the given tables of Seebeck coefficients and conductivities by 4% or less, with a coefficient's size taken as at least 86 μV/K and at most 500. Any that it changes by over 5%, or doesn't give, is null, as is an axis's coefficient wherever its conductivity is. So is any mass or power factor that rests on one, or itself changes by over 10%, or whose best doping isn't settled.", "The undoped values hang on the gap, and the coefficient above all on the assumption that electrons and holes have the same relaxation time. At 600 and 900 K they hold only for a perfect crystal, since a real one's defects can outnumber so few carriers. At 300 K so few carriers cross the gap that they aren't given.", "The highest power factor is sought among the dopings of 10¹⁷ to 10²¹ per cm³ that give the coefficient the carriers' own sign, and leave the Fermi level within 0.5 eV of the gap. At 300, 600 and 900 K it is still rising at one of those limits. At 300 K its coefficient is under 100 μV/K in size, so the carriers' own conduction of heat would leave a poor thermoelectric."]}, "run_times": {"this_property": ["r²SCAN single point, 2 runs (8 atoms): 4 s (60 k-points) and 7 s (240 k-points) on 4 vCPUs (AMD EPYC).", "r²SCAN single point with band energies, 2 runs (8 atoms, 60 k-points): 4 s (bands at 14 k-points) and 10 s (bands at 100 k-points) on 4 vCPUs (AMD EPYC).", "r²SCAN+SOC single point with band energies, 4 runs (8 atoms, 60 k-points): from 10 s (bands at 54 k-points) to 25 s (bands at 257 k-points) on 16 vCPUs (AMD EPYC), summing to 69 s.", "r²SCAN+SOC single point with band energies, 6 runs (8 atoms, 60 k-points): from 84 s to 4.0 min (both of those: bands at 231 k-points) on 4 vCPUs (Intel Xeon), summing to 18 min.", "BoltzTraP2, band interpolation and Boltzmann transport, 3 runs (8 atoms, 9 bands): from 1.9 min to 2.9 min (both of those: 1,982 irreducible k-points) on 4 vCPUs (AMD EPYC), summing to 7.2 min.", "BoltzTraP2, band interpolation and search for valleys (8 atoms, 9 bands, 601 irreducible k-points): 28 s on 4 vCPUs (AMD EPYC).", "Together these used 2.1 vCPU-hours."]}}